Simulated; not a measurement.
{"formula": "ZnS2O6·6H2O", "space_group": "P-1", "property": "electric field gradients and quadrupole couplings", "method": {"name": "r²SCAN+rVV10", "program": "dft", "known_error": "In our tests on 74 crystals, 83 quadrupole couplings of various elements lay typically 10% from the measured ones, and within 25% four times in five, though small ones can be far off."}, "notes": ["The gradients are for atoms at rest. Vzz is the tensor's principal value of largest size. A coupling is the size of eQVzz/h, for the isotope's tabulated quadrupole moment Q (Stone, IAEA, INDC(NDS)-0833, 2021). A site's number counts its element's sites in the structure's order.", "Our tests had no ²H. Where water or a CH₃, NH₃ or NH₄ group turns, a measured coupling is an average, and can be far smaller.", "The remaining notes are on the crystal's structure and ground state.", "In a crystal of molecules, the gap in r²SCAN+rVV10 was typically 35 to 45% narrower than by G₀W₀ in our tests."], "structure": {"cell": {"a": 6.299, "b": 6.761, "c": 6.663, "alpha": 101.69, "beta": 94.69, "gamma": 95.03}, "sites": [["Zn", "1a", 0, 0, 0], ["H", "2i", 0.193, 0.0797, 0.3963], ["H", "2i", 0.075, 0.4121, 0.1733], ["H", "2i", 0.1709, 0.6652, 0.8416], ["H", "2i", 0.1919, 0.8467, 0.301], ["H", "2i", 0.2977, 0.1402, 0.8044], ["H", "2i", 0.4017, 0.1561, 0.0277], ["S", "2i", 0.4943, 0.4539, 0.6453], ["O", "2i", 0.0354, 0.6956, 0.8952], ["O", "2i", 0.1229, 0.9679, 0.2899], ["O", "2i", 0.292, 0.6022, 0.3065], ["O", "2i", 0.3031, 0.0696, 0.9183], ["O", "2i", 0.3248, 0.285, 0.6048], ["O", "2i", 0.4421, 0.6334, 0.7871]], "relaxed_in": "r²SCAN+rVV10", "starting_structure": "a measured one from the Crystallography Open Database"}, "values": {"sites": {"Zn": {"Vzz_1e21_V_per_m2": -1.0, "asymmetry": 0.43, "Vzz_axis": "towards a neighbouring O", "isotope": "67Zn", "quadrupole_coupling_size_MHz": 2.96, "highest_NQR_line_MHz": 0.859}, "H1": {"Vzz_1e21_V_per_m2": 3.83, "asymmetry": 0.13, "isotope": "2H", "quadrupole_coupling_size_MHz": 0.265, "highest_NQR_line_MHz": 0.207}, "H2": {"Vzz_1e21_V_per_m2": 3.71, "asymmetry": 0.14, "isotope": "2H", "quadrupole_coupling_size_MHz": 0.257, "highest_NQR_line_MHz": 0.201}, "H3": {"Vzz_1e21_V_per_m2": 3.66, "asymmetry": 0.14, "isotope": "2H", "quadrupole_coupling_size_MHz": 0.253, "highest_NQR_line_MHz": 0.199}, "H4": {"Vzz_1e21_V_per_m2": 3.73, "asymmetry": 0.13, "isotope": "2H", "quadrupole_coupling_size_MHz": 0.258, "highest_NQR_line_MHz": 0.202}, "H5": {"Vzz_1e21_V_per_m2": 3.67, "asymmetry": 0.12, "isotope": "2H", "quadrupole_coupling_size_MHz": 0.254, "highest_NQR_line_MHz": 0.198}, "H6": {"Vzz_1e21_V_per_m2": 3.7, "asymmetry": 0.12, "isotope": "2H", "quadrupole_coupling_size_MHz": 0.256, "highest_NQR_line_MHz": 0.2}, "S": {"Vzz_1e21_V_per_m2": -0.64, "asymmetry": 0.34, "isotope": "33S", "quadrupole_coupling_size_MHz": 1.08, "highest_NQR_line_MHz": 0.548}, "O1": {"Vzz_1e21_V_per_m2": -14.8, "asymmetry": 0.64, "isotope": "17O", "quadrupole_coupling_size_MHz": 9.18, "highest_NQR_line_MHz": 2.58}, "O2": {"Vzz_1e21_V_per_m2": -14.8, "asymmetry": 0.66, "isotope": "17O", "quadrupole_coupling_size_MHz": 9.16, "highest_NQR_line_MHz": 2.56}, "O3": {"Vzz_1e21_V_per_m2": 12.3, "asymmetry": 0.17, "isotope": "17O", "quadrupole_coupling_size_MHz": 7.6, "highest_NQR_line_MHz": 2.27}, "O4": {"Vzz_1e21_V_per_m2": -13.4, "asymmetry": 0.75, "isotope": "17O", "quadrupole_coupling_size_MHz": 8.32, "highest_NQR_line_MHz": 2.29}, "O5": {"Vzz_1e21_V_per_m2": 12.4, "asymmetry": 0.36, "isotope": "17O", "quadrupole_coupling_size_MHz": 7.68, "highest_NQR_line_MHz": 2.25}, "O6": {"Vzz_1e21_V_per_m2": 12.3, "asymmetry": 0.16, "isotope": "17O", "quadrupole_coupling_size_MHz": 7.59, "highest_NQR_line_MHz": 2.27}}}, "ground_state": {"method": "r²SCAN+rVV10", "program": "dft", "energy_above_hull_meV_per_atom": 34, "magnetic_order": "none"}, "run_times": {"this_property": ["r²SCAN+rVV10 single point with electric field gradients (27 atoms, 144 k-points): 10 s on 16 vCPUs (AMD EPYC)."]}}